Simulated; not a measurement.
{"formula": "La2Pt2In", "space_group": "Cmmm", "property": "optical response and colour of a metal", "method": {"name": "r²SCAN", "program": "dft", "known_error": "In our tests on 21 metals, its reflectance near 633 nm missed the measured one by 4 percentage points in the median, but by 19 to 28 in copper, TiN and AuAl₂, and in an earlier test by 38 in VN."}, "notes": ["The spectrum is that of independent particles, without local fields or spin–orbit coupling. The free electrons' damping isn't calculated, but taken as 0.1 eV. The transitions between bands are smeared by 0.1 eV, and their lifetimes, which would smooth peaks and dips, are left out.", "A reflectance is a flat surface's at normal incidence, and the colour is that of its mirror reflection in daylight. They and ε are means over polarisations. The film is free-standing and has that mean ε, and the sunlight is AM1.5G. The sphere is far smaller than the wavelength, and a value for a range is a mean over photon energy. The dip is the lowest clear local minimum from 390 to 750 nm, and its place is only rough.", "r²SCAN misplaces the f levels of La, so the transitions from or to them are unreliable.", "The lowest plasmon is taken as the first energy at which ε₁ rises through zero with an ε₂ under 2, or under 5 if that zero is sharp. The strongest peak of energy loss can lie far higher. Over 8 eV ε₁ often grazes zero, so the plasmon can be many eV wide, and another zero could have counted. Its energy hasn't been tested against measurement."], "caution": "The crystal's structure or ground state is in some doubt; see the notes after the results.", "structure": {"cell": {"a": 4.264, "b": 15.328, "c": 3.909}, "sites": [["La", "4i", 0, 0.1366, 0], ["Pt", "4j", 0, 0.3141, 0.5], ["In", "2c", 0.5, 0, 0.5]], "relaxed_in": "r²SCAN", "starting_structure": "a calculated one from the Alexandria database"}, "values": {"unscreened_plasma_energy_of_free_electrons_eV": 3.64, "least_unscreened_plasma_energy_over_polarisations_eV": 3.13, "polarisation_of_plasmon_and_onset": "along a", "lowest_plasmon_eV": 12.19, "interband_onset_eV": null, "reflectance_percent": {"450 nm": 42, "550 nm": 45, "633 nm": 49, "650 nm": 50}, "permittivity_at_633_nm": {"ε1": -1.3, "ε2": 14}, "dip_in_reflectance": {"wavelength_nm": 450, "reflectance_percent": 42}, "interband_ε2": {"0.5 eV": 53, "0.75 eV": 35, "1 eV": 30, "1.25 eV": 24, "1.5 eV": 20, "2 eV": 13, "3 eV": 14, "5 eV": 7.4}, "plasmonic_quality_−ε1/ε2_at_633_nm": 0.09, "colour_CIELAB": {"L*": 73, "a*": 2, "b*": 3, "C*": 4}, "sunlight_absorbed_by_an_opaque_piece_percent": 46, "daylight_through_a_10_nm_film_percent": 34, "width_of_hyperbolic_range_eV": 0.0, "absorption_of_a_small_sphere_in_water_um2_per_um3": {"400 to 700 nm": 17, "700 to 1350 nm": 6.6}, "mean_interband_ε2_from_800_to_2500_nm": 31}, "ground_state": {"method": "r²SCAN", "program": "dft", "energy_above_hull_meV_per_atom": 36, "magnetic_order": "none"}, "notes_on_the_results": {"notes": ["The free electrons' plasma energy is 3.64 eV (4.2 along a, 3.1 along b and 3.5 along c). The plasmon is given for light polarised along a, where the crystal conducts best. That polarisation's ε₁ first rises through zero at 2.50 eV, but with an ε₂ of 10 that is too damped to count as a plasmon. The lowest zero that is sharp, or has little loss, is the plasmon at 12.19 eV.", "For light polarised along a, the ε₂ of the transitions between bands is already over 1 at 0.3 eV, the lowest energy that is looked at, so no onset is given. A clear window, in which it stays under 1 just above the plasmon, is looked for only where the plasmon lies under 5 eV.", "At 633 nm, by axis, ε is −5.3 + 17i along a, −0.57 + 13i along b and 2.1 + 11i along c. Depending on the polarisation, it reflects 58% along a, 48% along b and 41% along c, a contrast of 17 points.", "The absorption of a small sphere of it in water has no strong, clear peak between 0.5 and 5 eV, but rises to 67 μm² per μm³ by 5 eV. The sphere's plasmon needs ε₁ near −3.5 and a small ε₂.", "From 1.50 eV to 2.50 eV, ε₁ is negative for one polarisation and positive for another, and that is the widest of several such stretches. But to count as hyperbolic it has to be larger in size than ε₂ in both, and no such range is 0.05 eV wide. Within that stretch it comes nearest at 2.03 eV, where ε is −4.7 + 16i along a, 0.02 + 13i along b and 3.2 + 11i along c.", "The remaining notes are on the crystal's structure and ground state.", "Another structure of this formula, one built by analogy with a form of Ce₂Pt₂In, in space group P4/mbm, lies 26 meV per atom below the crystal."]}, "run_times": {"this_property": ["r²SCAN single point with independent-particle optics (5 atoms, 448 k-points, 112-point k-mesh for the optics, 108 bands, k·p interpolation between the k-points): 1.8 min on 4 vCPUs (Intel Xeon)."]}}